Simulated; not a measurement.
{"formula": "Ni5PdTe12", "space_group": "C2/m", "property": "Bader charges", "method": {"name": "r²SCAN+rVV10, with Bader's analysis of the density", "program": "our DFT code", "known_error": "In our tests on over 100 crystals, our DFT code's and VASP's mean charges of an element differed by 0.01 e in the median, and by about 0.3 e at most, in perchlorates, where our DFT code's match a calculation with all the electrons."}, "notes": ["Sites are numbered by element in the order of the structure's list, and are given only where an element's atoms differ by 0.05 e or more.", "A Bader charge is not an oxidation state: in a salt it's usually smaller, and in an alloy it also counts how the atoms share the space.", "Our own script averages the atoms' charges, and gives any maximum of the density on a bond between two like atoms of a non-metal or metalloid to those atoms.", "Electrons between the atoms, as in an electride, count as an atom's unless the density has a maximum there.", "The values leave out spin–orbit coupling."], "values": {"mean_charges_e": {"Ni": 0.08, "Pd": -0.19, "Te": -0.02}, "charges_of_unlike_sites_e": {"Te1": 0.02, "Te2": -0.04, "Te3": 0.02, "Te4": -0.05}, "mean_basin_volumes_Å3": {"Ni": 12.3, "Pd": 17.9, "Te": 28.9}}, "structure": {"cell": {"a": 6.66, "b": 11.55, "c": 11.295, "beta": 101.09}, "sites": [["Ni", "2a", 0, 0, 0], ["Ni", "4g", 0, 0.3329, 0], ["Ni", "4h", 0, 0.1669, 0.5], ["Pd", "2d", 0, 0.5, 0.5], ["Te", "4i", 0.1122, 0, 0.379], ["Te", "4i", 0.2954, 0, 0.8832], ["Te", "8j", 0.1342, 0.326, 0.3786], ["Te", "8j", 0.2054, 0.1665, 0.1187]], "relaxed_in": "r²SCAN+rVV10", "starting_structure": "a calculated one from the Alexandria database"}, "ground_state": {"method": "r²SCAN+rVV10", "program": "our DFT code", "energy_above_hull_meV_per_atom": 13, "magnetic_order": "none"}, "run_times": {"this_property": ["Our DFT code, r²SCAN+rVV10 single point with Bader charges (18 atoms, 245 k-points): 62 s on 16 vCPUs (Intel Xeon)."]}}